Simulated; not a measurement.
{"formula": "InGaMoO6", "space_group": "P4_2nm", "property": "band gap", "method": {"name": "HSE06, without phonons or spin–orbit coupling, but for the values that name the coupling", "program": "dft", "known_error": "In our tests on 25 oxides of early transition metals to which it gave 2 to 4 eV, HSE06 missed the measured gap, mostly an edge of absorption, by 0.4 eV on average, and was usually too wide."}, "structure": {"cell": {"a": 4.695, "c": 9.202}, "sites": [["In", "2a", 0, 0, 0], ["Ga", "2a", 0, 0, 0.3291], ["Mo", "2a", 0, 0, 0.6673], ["O", "4c", 0.1814, 0.1814, 0.4991], ["O", "4c", 0.204, 0.204, 0.8079], ["O", "4c", 0.2099, 0.2099, 0.1751]], "relaxed_in": "r²SCAN", "starting_structure": "a calculated one from the Alexandria database"}, "values": {"band_gap_eV": 2.43, "gap_type": "direct", "valence_top_at": "Γ", "conduction_bottom_at": "Γ", "least_direct_gap_eV": 2.43, "band_gap_with_spin_orbit_eV": 2.43}, "ground_state": {"method": "r²SCAN", "program": "dft", "energy_above_hull_meV_per_atom": 91, "band_gap_eV": 1.43, "magnetic_order": "none"}, "notes_on_the_results": {"notes": ["Spin–orbit coupling doesn't change the gap in r²SCAN on this structure, and so is taken not to change HSE06's."]}, "run_times": {"this_property": ["HSE06 single point (18 atoms, 64 k-points): 23 s on 16 vCPUs (AMD EPYC).", "r²SCAN+SOC single point with band energies (18 atoms, 75 k-points, with a search for the band edges over many further k-points): 37 s on 16 vCPUs (AMD EPYC).", "Together these used 16 vCPU-minutes.", "Of these, the runs added for a study of the band edges with spin–orbit coupling (methods run: r²SCAN+SOC) used 9.9 vCPU-minutes.", "A calculation may also rest on runs that weren't added for it."]}}